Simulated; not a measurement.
{"formula": "YIn3", "space_group": "Pm-3m", "property": "phonon-limited electrical resistivity", "method": {"name": "Harmonic phonons and their coupling to the electrons by linear response in r²SCAN, without spin–orbit coupling, and then the Boltzmann equation, whose result our own script scales to the converged plasma energy", "program": "dft", "known_error": "In our tests it gave 0.35 to 1.6 times the measured resistivities of 37 compounds, and typically 0.85 times."}, "notes": ["The mesh of phonons stands for a supercell 14 Å wide. The electrons' smearing of 0.4 eV, with which the phonons were calculated, can hide a weak charge-density wave. For the sums over the Fermi surface, the phonons and their coupling were interpolated onto a much denser mesh.", "The wire is a square one along an edge of the cubic cell, whose walls scatter every electron diffusely. Wires in other directions may differ: in our two tests on cubic metals, they gave up to 7% more in NiAl, and about twice as much in ReO₃.", "In our tests on 20 superconductors, λ in r²SCAN was typically 1.5 times the value inferred from experiment."], "caution": "Some of these results are doubtful; see the notes after them.", "structure": {"cell": {"a": 4.614}, "sites": [["Y", "1a", 0, 0, 0], ["In", "3c", 0, 0.5, 0.5]], "relaxed_in": "r²SCAN", "starting_structure": "a measured one from the Crystallography Open Database"}, "values": {"resistivity_300K_microohm_cm": 13, "resistivity_rise_300K_percent_per_K": 0.35, "resistivity_77K_microohm_cm": 2.6, "resistivity_of_8nm_wire_along_best_of_three_axes_300K_microohm_cm": 29, "current_weighted_mean_free_path_300K_nm": 9.5, "drude_lifetime_300K_fs": 8.6, "electronic_thermal_conductivity_by_wiedemann_franz_300K_W_per_m_K": 55, "plasma_energy_eV": 6.6, "root_mean_square_fermi_speed_1e6_m_per_s": 0.88, "states_of_both_spins_at_fermi_level_per_eV_per_atom": 0.52, "electron_phonon_coupling_lambda": 0.51, "transport_electron_phonon_coupling": 0.51, "phonon_energy_below_which_half_of_the_transport_coupling_lies_meV": 12, "phonon_energy_below_which_half_of_the_resistivity_at_77K_lies_meV": 11}, "measured": ["The measured resistivity is about 8 μΩ cm, at room temperature, by a four-wire technique, on single crystals (Johnson et al., arXiv:1112.3083, 2011).", "A measured resistivity includes scattering by defects, and in a magnet by spins.", "Measured: resistivity 8 μΩ cm (single crystal, 295 K, four-wire resistance)."], "ground_state": {"method": "r²SCAN", "program": "dft", "energy_above_hull_meV_per_atom": 0, "magnetic_order": "none"}, "notes_on_the_results": {"notes": ["The density of states is averaged over much less than 0.1 eV, and a mean over that range differs from it.", "In μΩ cm, the resistivity is 1207 times the transport coupling, λ_tr, over the square of the plasma energy in eV, times 0.98 for how fully 300 K excites the phonons, and times 0.94 for the rest: the current favours the states that scatter least, and the bands change within kT of the Fermi level. The rise with temperature and the value at 77 K are by Ziman's formula, which at 77 K lay 10 to 80% above the full Boltzmann equation in our tests.", "The mean free path isn't scaled to the converged plasma energy, and its convergence with the mesh for the Fermi surface wasn't checked. With an eighth of the points on the mesh for the Fermi surface, the resistivity comes out 16% lower, and the wire's differs by 7%. That is usually mostly the coarser mesh's own error, and no error bar. The full mesh's density of states is within 3% of the converged one. The phonons' own mesh wasn't refined. The phonons were calculated directly at none of the wavevectors that would double the primitive cell, so an instability there could be missed.", "The remaining notes are on the crystal's structure and ground state.", "Learned potentials relaxed some other structures of this formula and put them higher, and DFT didn't calculate them, so one may still be lower."]}, "run_times": {"this_property": ["r²SCAN single point (4 atoms, 5×5×5 k-mesh): 5 s on 4 vCPUs (AMD EPYC).", "r²SCAN relaxation, 2 runs (4 atoms): 7 s (500 k-points, 3 steps) and 8 s (2,000 k-points, 2 steps) on 4 vCPUs (AMD EPYC).", "r²SCAN DFPT electron–phonon coupling with its ground state, Boltzmann resistivity and Eliashberg equations (4 atoms, 9×9×9 k-mesh, 3×3×3 q-mesh, 22×22×22 fine k- and q-mesh): 14 min on 16 vCPUs (AMD EPYC).", "Together these used 3.6 vCPU-hours."]}}